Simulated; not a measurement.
{"formula": "Sc4RhPt2Ag", "space_group": "R-3m", "property": "plasma frequency and Fermi velocity", "method": {"name": "r²SCAN", "program": "The DFT code and BoltzTraP2 26.3.1", "known_error": "In our tests on 28 metals, its plasma frequencies missed the measured ones by 13% in the median and were mostly too high, most of all in the magnets Fe and FeSn, at 1.7 and 2.6 times the measured."}, "notes": ["BoltzTraP2 interpolated the bands from 396 irreducible k-points. The sums over the Fermi surface are at 300 K, without spin–orbit coupling. The plasma frequency is Drude's, unscreened. All electrons are taken to have one mean free path λ, which isn't calculated. Correlations that make electrons heavier are left out."], "structure": {"cell": {"a": 4.652, "c": 22.881}, "sites": [["Sc", "6c", 0, 0, 0.1211], ["Sc", "6c", 0, 0, 0.3721], ["Rh", "3a", 0, 0, 0], ["Pt", "6c", 0, 0, 0.2503], ["Ag", "3b", 0, 0, 0.5]], "relaxed_in": "r²SCAN", "starting_structure": "a calculated one from the Alexandria database"}, "values": {"plasma_frequency_eV": 4.8, "rms_fermi_velocity_1e5_m_per_s": 5.84, "resistivity_times_mean_free_path_1e-16_ohm_m2": 13.0, "lowest_plasma_frequency_eV": 4.61, "highest_plasma_frequency_eV": 4.89, "resistivity_times_mean_free_path_along_best_axis_1e-16_ohm_m2": 12.7, "resistivity_times_mean_free_path_along_worst_axis_1e-16_ohm_m2": 13.7}, "ground_state": {"method": "r²SCAN", "program": "dft", "energy_above_hull_meV_per_atom": 11, "magnetic_order": "none"}, "notes_on_the_results": {"notes": ["The plasma frequency is 4.89 eV in the ab plane and 4.61 along c, with a root mean square of 4.80. On their own k-mesh, these sums have 0.46 states per eV and atom at the Fermi level.", "The resistivity times λ is 12.7 × 10⁻¹⁶ Ω m² in the ab plane and 13.7 along c, with a harmonic mean of 13.0."]}, "run_times": {"this_property": ["r²SCAN single point with band energies, 2 runs (8 atoms, 338 k-points): 14 s (bands at 58 k-points) and 21 s (bands at 144 k-points) on 4 vCPUs (AMD EPYC).", "r²SCAN single point with band energies, 3 runs (8 atoms, 338 k-points): from 13 s (bands at 396 k-points) to 14 s (bands at 320 k-points) on 16 vCPUs (AMD EPYC), summing to 40 s.", "BoltzTraP2, band interpolation and Boltzmann transport, 3 runs (8 atoms, 4 bands): from 7 s (58 irreducible k-points) to 8 s (396 irreducible k-points) on 4 vCPUs (AMD EPYC), summing to 22 s.", "Together these used 14 vCPU-minutes."]}}